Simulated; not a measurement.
{"formula": "ZnAs", "space_group": "Cm", "property": "band gap", "method": {"name": "HSE06, without phonons or spin–orbit coupling", "program": "dft", "known_error": "In our tests HSE06 closed several narrow gaps, of up to 0.3 eV, and an optical one of 0.75 eV. A zero can also be false where the real crystal has a lower symmetry."}, "values": {"band_gap_eV": 0.0}, "measured": ["Measured on ZnAs (Pbca): band gap 0.9 eV (diffuse reflectance)."], "structure": {"cell": {"a": 7.262, "b": 4.221, "c": 5.905, "beta": 114.36}, "sites": [["Zn", "2a", 0, 0, 0], ["Zn", "2a", 0.0356, 0, 0.5199], ["As", "2a", 0.3294, 0, 0.9617], ["As", "2a", 0.344, 0, 0.4048]], "relaxed_in": "r²SCAN", "starting_structure": "a calculated one from the Alexandria database"}, "ground_state": {"method": "r²SCAN", "program": "dft", "energy_above_hull_meV_per_atom": 70, "band_gap_eV": 0.0, "magnetic_order": "none"}, "notes_on_the_results": {"notes": ["The valence and conduction bands overlap, by at least 0.20 eV.", "The remaining notes are on the crystal's structure and ground state.", "The crystal's relaxation began in space group P1 with 4 atoms in the primitive cell, and ended within 0.03 Å of the higher symmetry of space group Cm.", "Another structure of this formula, a measured one (COD 4340532) in space group Pbca, lies 46 meV per atom below the crystal."]}, "run_times": {"this_property": ["HSE06 single point with band energies (4 atoms, 224 k-points, bands at 4 k-points): 41 s on 16 vCPUs (Intel Xeon)."]}}